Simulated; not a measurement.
{"material": "amorphous Ga₀.₈Hf₀.₂O₁.₃₇N₀.₁₅ on GaN", "family": "amorphous insulators on GaN and silicon carbide", "design": {"channel": "GaN", "host": "Ga", "guest": "Hf", "share": 0.2, "nitrogen": 0.1}, "what": "one cell of amorphous Ga₀.₈Hf₀.₂O₁.₃₇N₀.₁₅", "formula": "Ga37Hf9N7O63", "method": "Quenched from the melt with the learned potential PET-MAD, which also gave the vibrations, and relaxed with its cell in r²SCAN (our DFT code). The gap with vibrations is from one snapshot, so its difference from the gap at rest is noisy. A gap is at Γ. It passes over one filled level for every 20 anions, and up to as many empty ones that are spread over fewer than ten atoms. The optical permittivity is from r²SCAN in VASP.", "check_against_measurements": {"summary": "Barriers for holes were compared with 18 photoemission values from three groups, mostly of simple oxides on GaN. A change of insulator within one group's values was 0.63 eV off, against 1.03 eV for predicting no change, but among the metal oxides alone it was hardly better than predicting no change. Barriers for electrons failed the same check (1.6 eV off, no better than no change), and oxynitrides, the interface's own dipole and the other properties are unchecked.", "properties": {"barrier for holes": {"bar": "missed, with an error in a change of 0.63 eV, where 0.5 was allowed and predicting no change gives 1.03", "least_change_taken_as_resolved": "0.65 eV"}}, "failed": {"barrier for electrons": "an error in a change of 1.63 eV, against a bar of 0.50 and 1.60 for predicting no change"}}, "known_limit": "Against 12 measured cases on GaN and SiC, ten of this method's conduction edges were within about 0.8 eV, as often high as low. MgO's was about 3 eV too low, and that of an oxide of Al and Ti 1.5 eV too high. So a change in the barrier for electrons between insulators was no better than predicting none.", "caveats": ["By our own rule, a cell is partly crystallised if its cations' strongest Bragg peak is over half a perfect crystal's. Glassy ones have 0.15 to 0.4 of it, and some lie between.", "The hybrid's gaps of these glasses can miss those of real films by about 2 eV either way. Silica's is 9.9 eV against a measured 8.9 (Afanas'ev and Stesmans, 2000), and MgO's barriers on GaN are 2.3 eV for holes and 0.1 for electrons, against a measured 1.2 and 2.8 (Supardan and colleagues, 2019)."], "quench_ps": 15.0, "partly_crystallised": false, "density_g_cm3": 6.149, "optical_permittivity_zz": 3.841, "gap_ev": {"r2scan": 2.808, "hse06": 3.85, "dielectric_dependent_pbe0": 4.682, "dielectric_dependent_pbe0_with_vibrations": 4.451}, "cations": {"Ga": {"anions_around": 4.459, "median_bond_angstrom": 1.9}, "Hf": {"anions_around": 6.222, "median_bond_angstrom": 2.114}}, "largest_force_left_ev_angstrom": 0.042, "structure_from_learned_potential": {"lattice_angstrom": [[11.265, 0.0, 0.0], [0.0, 11.265, 0.0], [0.0, 0.0, 11.265]], "sites_fractional": [["O", 0.4, 0.2687, 0.2851], ["O", 0.9886, 0.2785, 0.266], ["N", 0.4536, 0.9974, 0.3792], ["O", 0.2822, 0.9963, 0.5755], ["O", 0.1778, 0.2543, 0.5766], ["O", 0.4638, 0.194, 0.5425], ["O", 0.5178, 0.7576, 0.2238], ["Ga", 0.72, 0.4371, 0.1337], ["O", 0.918, 0.3675, 0.7738], ["O", 0.031, 0.883, 0.8871], ["O", 0.9398, 0.6689, 0.8944], ["N", 0.7721, 0.9, 0.8382], ["O", 0.7671, 0.3764, 0.284], ["O", 0.7388, 0.545, 0.8591], ["Ga", 0.3509, 0.2981, 0.8511], ["O", 0.2025, 0.6549, 0.8796], ["Ga", 0.084, 0.3876, 0.781], ["Ga", 0.3724, 0.105, 0.2688], ["O", 0.1611, 0.4514, 0.1348], ["Hf", 0.3035, 0.2702, 0.4541], ["O", 0.2462, 0.8771, 0.3273], ["Ga", 0.8097, 0.2188, 0.2757], ["Hf", 0.8741, 0.9297, 0.2533], ["Ga", 0.3761, 0.0019, 0.0104], ["Ga", 0.1993, 0.9919, 0.4272], ["Hf", 0.8826, 0.4855, 0.9256], ["Ga", 0.6271, 0.1908, 0.4941], ["O", 0.6478, 0.1672, 0.3349], ["O", 0.5649, 0.5502, 0.6772], ["Ga", 0.9926, 0.8442, 0.5657], ["Ga", 0.0764, 0.4157, 0.2732], ["Ga", 0.1736, 0.5876, 0.0321], ["O", 0.3444, 0.4228, 0.7231], ["O", 0.2913, 0.8972, 0.8368], ["Hf", 0.5101, 0.3899, 0.6371], ["Hf", 0.0556, 0.0055, 0.0273], ["Ga", 0.5853, 0.0209, 0.2807], ["O", 0.4132, 0.5049, 0.213], ["N", 0.9436, 0.1092, 0.9258], ["O", 0.1125, 0.8015, 0.6739], ["Ga", 0.2582, 0.5562, 0.6678], ["O", 0.8423, 0.7413, 0.2498], ["Ga", 0.8072, 0.1779, 0.9767], ["N", 0.6494, 0.1024, 0.9398], ["O", 0.869, 0.0879, 0.3545], ["Ga", 0.4728, 0.6256, 0.1157], ["O", 0.1395, 0.1793, 0.0829], ["O", 0.7994, 0.3442, 0.0066], ["O", 0.4492, 0.6475, 0.4594], ["Ga", 0.6047, 0.6161, 0.83], ["Ga", 0.6441, 0.9242, 0.9531], ["Ga", 0.5964, 0.1711, 0.0853], ["Ga", 0.5059, 0.698, 0.6118], ["O", 0.6942, 0.0479, 0.5536], ["O", 0.5594, 0.7668, 0.77], ["O", 0.0966, 0.5194, 0.6883], ["O", 0.5086, 0.2833, 0.7839], ["Ga", 0.0729, 0.7354, 0.8231], ["O", 0.8772, 0.5326, 0.1028], ["O", 0.0142, 0.5521, 0.3342], ["Ga", 0.9551, 0.6336, 0.2037], ["Ga", 0.0973, 0.1595, 0.2424], ["O", 0.9134, 0.436, 0.5179], ["O", 0.382, 0.1279, 0.8993], ["O", 0.48, 0.8466, 0.5417], ["O", 0.6975, 0.9134, 0.243], ["Ga", 0.8544, 0.8007, 0.9517], ["Ga", 0.2272, 0.7934, 0.1744], ["O", 0.9149, 0.1796, 0.5932], ["O", 0.2339, 0.9367, 0.0762], ["O", 0.0897, 0.701, 0.128], ["O", 0.2054, 0.5818, 0.5089], ["O", 0.6381, 0.5791, 0.1432], ["Ga", 0.8541, 0.0418, 0.5101], ["O", 0.0332, 0.0127, 0.2096], ["Ga", 0.85, 0.3282, 0.629], ["O", 0.5295, 0.0118, 0.706], ["Ga", 0.0391, 0.5505, 0.5172], ["N", 0.6912, 0.3372, 0.5567], ["O", 0.0555, 0.9949, 0.5043], ["Hf", 0.3775, 0.7487, 0.8751], ["O", 0.2963, 0.6853, 0.2878], ["O", 0.3583, 0.6785, 0.705], ["O", 0.3363, 0.3534, 0.0097], ["Hf", 0.418, 0.8045, 0.368], ["O", 0.0885, 0.0498, 0.7391], ["Ga", 0.8008, 0.718, 0.4634], ["O", 0.184, 0.2795, 0.8475], ["N", 0.2235, 0.1334, 0.3459], ["Ga", 0.4253, 0.3574, 0.1508], ["O", 0.9486, 0.6873, 0.5381], ["Ga", 0.5298, 0.1243, 0.8236], ["O", 0.764, 0.1432, 0.1374], ["O", 0.8791, 0.9397, 0.6474], ["O", 0.5811, 0.3327, 0.1044], ["O", 0.4827, 0.8838, 0.9625], ["O", 0.7044, 0.7861, 0.0295], ["Ga", 0.9265, 0.9969, 0.8033], ["Ga", 0.2059, 0.9393, 0.7119], ["Ga", 0.4486, 0.0123, 0.5542], ["Ga", 0.7629, 0.4473, 0.4348], ["O", 0.0706, 0.4563, 0.9376], ["Ga", 0.0737, 0.1395, 0.6077], ["O", 0.8747, 0.8721, 0.4312], ["N", 0.4753, 0.0686, 0.1411], ["Hf", 0.3299, 0.5402, 0.377], ["O", 0.4881, 0.6121, 0.9446], ["O", 0.7233, 0.5957, 0.3982], ["O", 0.3191, 0.6948, 0.0614], ["Hf", 0.6783, 0.9, 0.6809], ["Ga", 0.6831, 0.7363, 0.1865], ["O", 0.915, 0.8935, 0.0779], ["O", 0.2101, 0.3963, 0.3669], ["Ga", 0.1668, 0.3257, 0.0155], ["O", 0.6956, 0.7591, 0.5811], ["O", 0.4122, 0.4156, 0.4903]]}, "structure_after_r2scan": {"lattice_angstrom": [[11.16, -0.204, -0.205], [-0.204, 11.345, 0.066], [-0.205, 0.066, 11.296]], "sites_fractional": [["O", 0.4044, 0.2665, 0.2846], ["O", 0.9904, 0.278, 0.2637], ["N", 0.4569, 0.9934, 0.3761], ["O", 0.286, 0.9835, 0.5753], ["O", 0.1864, 0.244, 0.5703], ["O", 0.463, 0.1872, 0.5372], ["O", 0.5222, 0.7534, 0.2293], ["Ga", 0.7226, 0.4396, 0.1309], ["O", 0.9107, 0.3716, 0.7723], ["O", 0.0269, 0.8867, 0.8913], ["O", 0.9314, 0.6714, 0.89], ["N", 0.7703, 0.9073, 0.8387], ["O", 0.771, 0.377, 0.2828], ["O", 0.7242, 0.5361, 0.876], ["Ga", 0.3499, 0.2976, 0.8494], ["O", 0.1969, 0.6608, 0.8813], ["Ga", 0.0784, 0.394, 0.7847], ["Ga", 0.3743, 0.1033, 0.2662], ["O", 0.1642, 0.4529, 0.134], ["Hf", 0.3082, 0.2673, 0.4509], ["O", 0.2441, 0.8689, 0.3315], ["Ga", 0.8146, 0.2205, 0.2761], ["Hf", 0.8723, 0.9304, 0.2542], ["Ga", 0.3749, 0.0004, 0.0056], ["Ga", 0.1993, 0.9852, 0.4266], ["Hf", 0.8789, 0.4852, 0.9242], ["Ga", 0.6243, 0.1917, 0.4902], ["O", 0.652, 0.1665, 0.334], ["O", 0.564, 0.5528, 0.6858], ["Ga", 0.9873, 0.8466, 0.5661], ["Ga", 0.0771, 0.4185, 0.2689], ["Ga", 0.1698, 0.5898, 0.032], ["O", 0.3468, 0.4204, 0.7199], ["O", 0.2894, 0.8992, 0.8435], ["Hf", 0.5163, 0.393, 0.6398], ["Hf", 0.0557, 0.0075, 0.0322], ["Ga", 0.5871, 0.0204, 0.2759], ["O", 0.4144, 0.5016, 0.2159], ["N", 0.9464, 0.1117, 0.9269], ["O", 0.1061, 0.8068, 0.679], ["Ga", 0.2606, 0.551, 0.6638], ["O", 0.8443, 0.7422, 0.2492], ["Ga", 0.8115, 0.1785, 0.9779], ["N", 0.6498, 0.104, 0.9396], ["O", 0.8713, 0.0869, 0.3552], ["Ga", 0.4701, 0.624, 0.1192], ["O", 0.1425, 0.1829, 0.0874], ["O", 0.8046, 0.3423, 0.0076], ["O", 0.4488, 0.6496, 0.4661], ["Ga", 0.6002, 0.6202, 0.8419], ["Ga", 0.6453, 0.9267, 0.9518], ["Ga", 0.5986, 0.1724, 0.0819], ["Ga", 0.5061, 0.698, 0.6187], ["O", 0.6896, 0.0492, 0.5533], ["O", 0.5592, 0.7681, 0.7766], ["O", 0.0979, 0.5167, 0.6831], ["O", 0.5087, 0.2825, 0.7817], ["Ga", 0.0683, 0.743, 0.8271], ["O", 0.8763, 0.5335, 0.1014], ["O", 0.0171, 0.5511, 0.3307], ["Ga", 0.9537, 0.637, 0.2039], ["Ga", 0.0998, 0.1627, 0.2453], ["O", 0.9133, 0.4357, 0.514], ["O", 0.3792, 0.1288, 0.8946], ["O", 0.4964, 0.8484, 0.5447], ["O", 0.6962, 0.9181, 0.228], ["Ga", 0.8528, 0.8032, 0.9494], ["Ga", 0.2283, 0.7924, 0.1749], ["O", 0.9155, 0.1806, 0.5904], ["O", 0.2334, 0.9377, 0.0801], ["O", 0.0886, 0.6997, 0.1262], ["O", 0.208, 0.5768, 0.5044], ["O", 0.6373, 0.5777, 0.1433], ["Ga", 0.8472, 0.0406, 0.5085], ["O", 0.0321, 0.0163, 0.2124], ["Ga", 0.8507, 0.3266, 0.6243], ["O", 0.5291, 0.0115, 0.7084], ["Ga", 0.039, 0.5528, 0.5119], ["N", 0.6893, 0.3377, 0.5548], ["O", 0.0556, 0.9922, 0.5023], ["Hf", 0.3745, 0.7497, 0.8769], ["O", 0.3008, 0.6827, 0.2863], ["O", 0.3556, 0.6795, 0.7065], ["O", 0.3404, 0.3524, 0.0089], ["Hf", 0.423, 0.8029, 0.3694], ["O", 0.0918, 0.0517, 0.7383], ["Ga", 0.7936, 0.7146, 0.4706], ["O", 0.1793, 0.2865, 0.8491], ["N", 0.229, 0.1261, 0.346], ["Ga", 0.4311, 0.3567, 0.1523], ["O", 0.9518, 0.6888, 0.5292], ["Ga", 0.528, 0.1249, 0.8217], ["O", 0.7667, 0.1453, 0.1379], ["O", 0.8776, 0.9409, 0.647], ["O", 0.584, 0.3327, 0.1022], ["O", 0.4827, 0.8849, 0.9664], ["O", 0.7009, 0.7822, 0.0228], ["Ga", 0.9271, 0.002, 0.8034], ["Ga", 0.2067, 0.9427, 0.7139], ["Ga", 0.4518, 0.0095, 0.5526], ["Ga", 0.7602, 0.4462, 0.4306], ["O", 0.0691, 0.4613, 0.9378], ["Ga", 0.0737, 0.1368, 0.6035], ["O", 0.8587, 0.872, 0.4332], ["N", 0.4745, 0.0708, 0.1393], ["Hf", 0.3329, 0.5378, 0.3765], ["O", 0.4795, 0.6138, 0.9484], ["O", 0.7166, 0.593, 0.4], ["O", 0.3185, 0.6974, 0.0639], ["Hf", 0.6753, 0.8991, 0.6786], ["Ga", 0.6842, 0.7354, 0.1808], ["O", 0.9138, 0.8931, 0.08], ["O", 0.2128, 0.3917, 0.363], ["Ga", 0.17, 0.3282, 0.0166], ["O", 0.6999, 0.7511, 0.5938], ["O", 0.4201, 0.4146, 0.4893]]}, "run_times": ["r²SCAN and HSE06 on the channel's crystal in our DFT code (4 atoms): 11 s on 16 vCPUs (Intel Xeon).", "melt, quench and vibrations of the glass with PET-MAD, 6 runs (116 atoms): 2,248 to 2,426 s each on 4 vCPUs (AMD EPYC).", "r²SCAN relaxation of the glass in our DFT code, 6 runs (116 atoms): 146 to 1,427 s each on 16 vCPUs (AMD EPYC, Intel Xeon).", "levels of the glass in our DFT code, once with HSE06 and twice with dielectric-dependent PBE0, 6 runs (116 atoms): 472 to 779 s each on 16 vCPUs (AMD EPYC, Intel Xeon).", "melt and quench of the insulator on the channel with PET-MAD, 10 runs (303 atoms): 1,149 to 3,155 s each on 16 vCPUs (AMD EPYC, Intel Xeon).", "r²SCAN relaxation of the stack in our DFT code, 10 runs (393 atoms): 376 to 1,009 s each on 16 vCPUs (AMD EPYC, Intel Xeon)."]}